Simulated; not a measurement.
{"formula": "TiNbO4", "space_group": "Cm", "property": "orbital make-up of the electronic states", "method": {"name": "r²SCAN+U (U = 1.4 eV on Ti), with Löwdin's projections of the states", "program": "our DFT code", "known_error": "In our tests on eleven compounds of Cr to Ni, VASP's U, which acts on other orbitals than our DFT code's, gave the d states 1 to 9 points more of the valence edge, in one made the lowest empty state another band's, and moved the d states' centre up by up to 0.4 eV and the anion's p down by up to 0.6 in the five where those were compared, while another choice of orbitals often changes a share by 10 to 60% of itself."}, "notes": ["Our DFT code projects the states on free atoms' orbitals, made orthogonal by Löwdin's method, and our own script averages over energy, so counts and shares are approximate.", "A shell's centre is the mean energy of the middle 80% of its filled states, over all its element's atoms, and its marks are the means around their 10% and 90% points. Its count includes its share of the bonds, so a formally empty shell has one too.", "What a shell has below the lowest energy that is counted, as in the 2s bands of N, O and F, is left out, so its count can be short.", "Energies are from the valence-band top, and states are counted down to −12 eV. A shell may have gaps between its marks, so its centre is a mean and needn't be a level. Weight in a distant band can pull a mark far out, and the centre too.", "The U lowers the filled states of the shell that it acts on and raises the empty ones, so these figures depend on its size.", "The shares of the highest filled and the lowest empty state are means over any states that are degenerate with them. Those within 0.3 eV can differ, since a flatter band nearby can outweigh that state.", "The rest of the states lies in shells that aren't named, such as most elements' outer s, or in no orbital, as between the atoms. Most metals' empty p shells aren't projected on, so their neighbours' counts and shares take in part of that weight.", "The remaining notes are on the crystal's structure and ground state.", "r²SCAN+U can choose the wrong magnetic order, or give one to a crystal that really has none.", "A U can give moments to a compound with one d electron that really has none, as it does the metal SrVO₃, and VO₂, whose ions really pair."], "caution": "The crystal's structure or ground state is in some doubt; see the notes after the results.", "structure": {"cell": {"a": 9.013, "b": 6.693, "c": 7.34, "beta": 114.04}, "sites": [["Ti", "2a", 0, 0, 0], ["Ti", "2a", 0.0253, 0, 0.5323], ["Ti", "2a", 0.3361, 0, 0.8514], ["Nb", "2a", 0.3507, 0, 0.3555], ["Nb", "2a", 0.6659, 0, 0.6626], ["Nb", "2a", 0.68, 0, 0.1699], ["O", "2a", 0.1009, 0, 0.8149], ["O", "2a", 0.2364, 0, 0.544], ["O", "2a", 0.4452, 0, 0.1577], ["O", "2a", 0.5768, 0, 0.8822], ["O", "2a", 0.7672, 0, 0.4767], ["O", "2a", 0.9038, 0, 0.2194], ["O", "4b", -0.0061, 0.2832, 0.5157], ["O", "4b", 0.1651, 0.1996, 0.1744], ["O", "4b", 0.3421, 0.3012, 0.8527]], "relaxed_in": "r²SCAN+U (U = 1.4 eV on Ti)", "starting_structure": "a calculated one from the Alexandria database"}, "values": {"filled_shells": {"Ti 3d": {"electrons_per_atom": 1.9, "centre_eV": -5.23, "lower_mark_eV": -7.4, "upper_mark_eV": -0.6}, "Nb 4d": {"electrons_per_atom": 2.7, "centre_eV": -5.7, "lower_mark_eV": -7.8, "upper_mark_eV": -0.3}, "O 2p": {"electrons_per_atom": 4.9, "centre_eV": -5.35, "lower_mark_eV": -7.4, "upper_mark_eV": -3.6}}, "shares_within_0.3_eV_of_the_valence_band_top_percent": {"Nb 4d": 67, "O 2p": 16, "Ti 3d": 14, "the rest": 3}, "shares_within_0.3_eV_of_the_conduction_band_bottom_percent": {"Nb 4d": 53, "Ti 3d": 36, "O 2p": 9, "the rest": 2}, "shares_of_the_highest_filled_state_percent": {"Nb 4d": 65, "O 2p": 19, "Ti 3d": 13, "the rest": 2}, "shares_of_the_lowest_empty_state_percent": {"Nb 4d": 56, "Ti 3d": 35, "O 2p": 7, "the rest": 2}}, "ground_state": {"method": "r²SCAN+U", "program": "our DFT code", "energy_above_hull_meV_per_atom": 24, "magnetic_order": "antiferromagnetic"}, "notes_on_the_results": {"notes": ["The remaining notes are on the crystal's structure and ground state.", "The crystal lies 24 meV per atom above another structure of this formula, one from Alexandria in space group C2/m.", "The electrons with a U may settle in several states, and this is the lowest that a search found in this cell."]}, "run_times": {"this_property": ["Our DFT code, r²SCAN+U single point with density of states (36 atoms, 72 k-points, 480-point k-mesh for the density of states, spin-polarised): 12 min on 16 vCPUs (AMD EPYC)."]}}